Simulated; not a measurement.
{"formula": "Na6MgO4", "space_group": "P6_3mc", "property": "Bader charges", "method": {"name": "r²SCAN, with Bader's analysis of the density", "program": "our DFT code", "known_error": "In our tests on over 100 crystals, our DFT code's and VASP's mean charges of an element differed by 0.01 e in the median, and by about 0.3 e at most, in perchlorates, where our DFT code's match a calculation with all the electrons."}, "notes": ["A Bader charge is not an oxidation state: in a salt it's usually smaller, and in an alloy it also counts how the atoms share the space.", "Our own script averages the atoms' charges, and gives any maximum of the density on a bond between two like atoms of a non-metal or metalloid to those atoms.", "The remaining notes are on the crystal's structure and ground state.", "The gap in r²SCAN is typically 20 to 30% too narrow, by our tests."], "caution": "The crystal's structure or ground state is in some doubt; see the notes after the results.", "structure": {"cell": {"a": 7.544, "c": 5.827}, "sites": [["Na", "6c", 0.1407, 0.8593, 0], ["Na", "6c", 0.4629, 0.5371, 0.3242], ["Mg", "2b", "1/3", "2/3", 0.7205], ["O", "2b", "1/3", "2/3", 0.0548], ["O", "6c", 0.1905, 0.8095, 0.6093]], "relaxed_in": "r²SCAN", "starting_structure": "a calculated one from the Materials Project"}, "values": {"mean_charges_e": {"Na": 0.83, "Mg": 1.69, "O": -1.67}, "mean_basin_volumes_Å3": {"Na": 9.0, "Mg": 4.9, "O": 21.2}}, "ground_state": {"method": "r²SCAN", "program": "our DFT code", "energy_above_hull_meV_per_atom": 13, "magnetic_order": "none"}, "notes_on_the_results": {"notes": ["The remaining notes are on the crystal's structure and ground state.", "Learned potentials relaxed some other structures of this formula and put them higher, and DFT didn't calculate them, so one may still be lower."]}, "run_times": {"this_property": ["Our DFT code, r²SCAN single point with Bader charges (22 atoms, 175 k-points): 28 s on 4 vCPUs (Intel Xeon)."]}}